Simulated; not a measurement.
{"material": "amorphous Si₆₈Ba₁₆Al₁₀P₆ oxide", "nominal_atomic_percent": {"Al": 3.55, "Ba": 5.67, "O": 64.54, "P": 2.13, "Si": 24.11}, "how_its_cells_were_made": "The learned potential PET-MAD-S 1.6 cooled 6 melts of about 101 atoms (starting temperature 4000 to 4300 K) at 88 to 94 K/ps, with its pressure corrected to DFT's, to 45% of their starting temperature, and then to 300 K in a few ps. VASP, in r²SCAN+rVV10 without spin, then relaxed each glass's atoms and volume at 0 K. Springs kept the hot anions from pairing. So fast a quench leaves more disorder than a real glass has, and the composition may really crystallise or unmix.", "cell": "Number 6 of 6. One cell's values scatter about the glass's.", "atoms_in_the_cell": {"Al": 2, "Ba": 6, "O": 62, "P": 2, "Si": 24}, "structure": {"method": "A learned potential's quench, last relaxed in r²SCAN+rVV10 by our DFT code.", "cubic_cell_side_angstrom": 11.439, "positions_angstrom": {"Al": [[0.92, 8.23, 10.63], [6.94, 6.47, 4.99]], "Ba": [[8.87, 9.23, 10.56], [6.09, 9.69, 2.24], [5.79, 1.58, 10.86], [9.94, 2.68, 8.24], [9.0, 3.96, 3.31], [7.27, 5.57, 8.81]], "O": [[6.96, 2.25, 4.28], [6.78, 4.74, 5.01], [8.99, 9.13, 3.62], [4.62, 1.24, 4.53], [8.45, 6.54, 4.06], [5.09, 3.34, 8.99], [8.47, 3.13, 6.26], [7.3, 7.35, 6.47], [11.34, 4.1, 3.94], [8.46, 7.57, 1.64], [2.78, 1.11, 1.95], [1.8, 8.24, 3.34], [7.19, 9.35, 8.25], [5.75, 7.26, 3.96], [1.53, 7.84, 0.77], [9.14, 7.79, 8.28], [2.86, 2.14, 10.97], [9.8, 3.05, 0.51], [6.11, 6.2, 1.63], [4.9, 3.14, 2.91], [2.82, 11.02, 4.12], [0.95, 3.29, 6.32], [0.67, 1.61, 4.44], [2.75, 10.11, 8.41], [9.93, 11.3, 9.14], [2.77, 3.73, 1.6], [7.23, 7.18, 10.83], [4.04, 7.77, 1.97], [8.33, 5.12, 0.66], [0.64, 11.09, 2.75], [0.78, 1.02, 9.76], [8.92, 9.51, 6.23], [5.2, 5.21, 7.3], [2.85, 9.97, 1.7], [1.58, 3.27, 8.85], [3.64, 11.41, 6.34], [11.24, 8.95, 4.99], [2.53, 3.48, 4.22], [4.76, 8.54, 8.85], [2.75, 7.88, 7.06], [10.91, 7.36, 10.12], [3.48, 3.38, 7.01], [3.91, 5.49, 3.16], [1.93, 5.46, 7.46], [0.33, 9.9, 10.57], [2.29, 7.85, 9.64], [7.98, 3.32, 10.03], [5.86, 0.67, 2.26], [6.28, 10.13, 10.62], [5.15, 10.2, 4.65], [10.13, 11.28, 4.64], [10.18, 1.45, 2.58], [10.43, 0.43, 0.17], [0.15, 7.36, 7.58], [9.99, 5.32, 8.53], [3.16, 1.21, 8.6], [5.23, 11.1, 8.45], [7.26, 2.77, 1.11], [5.81, 2.84, 6.64], [10.79, 7.22, 3.12], [1.1, 6.7, 5.26], [0.68, 2.28, 0.98]], "P": [[4.91, 3.77, 7.55], [4.15, 11.26, 4.89]], "Si": [[1.49, 6.87, 6.83], [9.19, 7.57, 3.11], [4.96, 6.62, 2.71], [1.99, 3.88, 7.39], [7.48, 6.49, 0.78], [3.71, 11.3, 7.94], [0.97, 3.22, 4.66], [2.25, 11.16, 2.6], [0.52, 7.73, 4.16], [3.15, 8.52, 8.51], [3.52, 3.95, 3.04], [7.03, 3.26, 5.61], [5.68, 1.79, 3.36], [10.48, 6.82, 8.65], [9.82, 9.72, 4.92], [8.12, 8.5, 7.22], [8.25, 3.53, 0.15], [11.12, 0.64, 3.64], [2.51, 8.36, 1.89], [2.09, 1.9, 9.55], [5.86, 9.72, 9.14], [2.26, 2.34, 1.03], [11.12, 11.31, 10.17], [10.6, 1.77, 1.02]]}}, "density": {"method": "The volume that VASP's r²SCAN+rVV10 gave after the learned potential's quench.", "known_error": "It was 4% from the measured density (root mean square) in 45 oxide glasses and dense films.", "g_per_cm3": 2.89}, "thermal_conductivity": {"method": "Calculated by the harmonic theory of Allen and Feldman, in r²SCAN+rVV10 without spin, by our plane-wave PAW DFT code. That relaxed the cell's atoms again at its volume, to 0.003 eV/Å, and found its force constants by perturbation theory, at 500 eV and Γ. They were interpolated to 4×4×4 wavevectors, with the long-ranged forces of the Born charges. A mode's diffusivity sums its couplings to the others by the heat flux, and we gave that sum's delta function a Gaussian's standard deviation of 1.5 meV, which is four spacings of the lower half of the modes. The modes have Bose–Einstein statistics, and the structure is frozen at every temperature. Anharmonicity, the long free paths of sound waves, any electrons' heat and a film's interfaces are left out.", "known_error": "It usually reads low, and it failed its check on films. For about 55 bulk oxide glasses at room temperature, it gave a median 0.8 of the measured value, and 0.65 to 1.1 for eight in ten. About a quarter of those were measured as diffusivities, which we multiplied by our own heat capacities. For 19 oxide and nitride films the median was 0.8 too, but that range was 0.5 to 1.6, and it predicted the changes between one laboratory's films no better than assuming none. In–Zn and In–Ga–Zn oxides read 0.45 to 0.75, and no oxide of Hf or Zr could be checked. Other temperatures are nearly unchecked, and the cold values can be much lower still, as Si₃N₄'s was at 100 K.", "at_300_k_w_per_m_k": 0.694, "along_x_y_and_z_at_300_k_w_per_m_k": [0.705, 0.689, 0.688], "by_temperature_w_per_m_k": {"100 K": 0.368, "150 K": 0.494, "200 K": 0.582, "250 K": 0.646, "300 K": 0.694, "400 K": 0.761, "500 K": 0.804, "600 K": 0.832}}, "dielectric_response": {"method": "Perturbation theory in r²SCAN+rVV10 by our DFT code, on a shifted 2×2×2 mesh, with the ions' part from the harmonic modes at Γ. One soft mode can dominate that part in a cell.", "known_error": "These weren't themselves checked against measurements. In 356 oxide cells both constants were a median 2% above those of a method in VASP, whose static constant erred by about 25% against measured oxides. That one was 1.6 to 1.8 times too high for five of nine films with much La or Zr, and only 0.4 to 0.6 of the four highest measured constants, those of Nb₂O₅, SrTa₂O₆, LaLuO₃ and a bismuth borate.", "electronic_dielectric_constant": 2.35, "static_dielectric_constant": 5.97, "mean_born_charges_e": {"Al": 2.75, "Ba": 2.55, "O": -1.68, "P": 3.46, "Si": 3.18}}, "run_times": ["r²SCAN+rVV10 relaxation, perturbation theory with a field and Allen–Feldman sums in our DFT code (96 atoms): 477 s on 16 vCPUs (AMD EPYC)."]}